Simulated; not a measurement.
{"property": "adsorption energy", "adsorbate": "SiCl2", "adsorbate_name": "silicon dichloride", "adsorbate_formula": "Cl2Si", "surface": "bare anatase TiO₂(101)", "series": ["Adsorption of SiCl2 on bare oxides, changing the oxide"], "definition": "The energy of the slab with one adsorbate, less those of the relaxed clean slab and the free adsorbate, so that a negative one means binding. It has no zero-point, thermal or spin–orbit term.", "method": "Plane-wave PAW DFT, with a dipole correction and Gaussian smearing of 0.01 eV, extrapolated to none. r²SCAN+rVV10 relaxed the slabs at a cutoff of 570 eV with the Γ point. rev-vdW-DF2, RPBE-D3 and HSE06-D3 are self-consistent single points on those structures, at 510 eV. D3 is the dftd3 library's, with zero damping for RPBE and Becke–Johnson damping for HSE06. The free adsorbate is in a box, at Γ. The DFT code's cutoffs are the middle of a smooth edge, and its single points have its search for lower electronic states. The slab's runs have no spin, and that with the adsorbate was tested for a magnetic state. This state may have a partly filled band, so it and the clean slab also had single points with a Γ-centred 3×3 mesh. Those raise its energy in r²SCAN+rVV10 by 0.24 eV (7% of the first value), and give the values here. A rise from filling a band belongs to this coverage, and would be smaller for a more dilute adsorbate. The structures were relaxed on the first mesh, from which the levels, moments and other properties come too.", "slab": "The slab was cut from the bulk crystal, with 4 corrugated layers, of which the lowest is held. Its back is bare and relaxed. Its cell has 96 O and 48 Ti, and one adsorbate on one side, which is 0.86 per nm².", "search": "The learned potential PET-MAD with D3 proposed poses from 80 starts and 24 further moves. DFT took a few steps in 1 trial, and went on to relax 1. The search was for the whole molecule, and didn't look for its reactions, whose products may lie much lower. Starts were put in contact, so a barrier may lie between the gas and a structure here.", "known_errors": "Against 25 measured energies of small molecules on bare MgO, TiO₂ and ZnO, r²SCAN+rVV10 passed our check. It missed them by 0.12 eV on average (20% of their mean), always binding too strongly, and changes between like cases by 0.08 eV (23%). The other methods' errors in the energies were 9% in rev-vdW-DF2, 17% in RPBE-D3, 24% in HSE06-D3 and 19% in ωB97M-V. None of those adsorbates had Cl or Si, so this case counts as unchecked. In 76 adsorptions of molecules on silicon and, less often, its oxide and nitride, mostly weak ones, the mean differences from our values corrected to CCSD(T) were 8% (0.05 eV) for r²SCAN+rVV10, 10% for rev-vdW-DF2, 12% for ωB97M-V, 15% for RPBE-D3 and 17% for HSE06-D3. In 70 random cases, two searches that were at least as thorough as this one differed by over 0.05 eV in five (by up to 1.2 eV, or about 50%), and in a sixth only one of them found a minimum with the molecule whole. So a lower structure is missed in a few per cent or more. In 25 cases, 1.3 to 2 times the area moved the energy by 0.02 eV on average (1%), and 0.19 at most. In 27 cases on nine crystalline faces, a slab half as thick again moved it by 0.01 eV on average (1%) and 0.08 at most, but on rutile TiO₂(110) the thickness moved it by up to 0.3 eV (12%).", "doubts": ["Some of these results are doubtful; see the notes after them."], "adsorption_energy_eV": {"r²SCAN+rVV10": -3.43, "rev-vdW-DF2": -2.97, "RPBE-D3": -2.77, "HSE06-D3": null}, "why_null": {"HSE06-D3": "It was run only on the first mesh, which is too coarse for this state."}, "agreement": "The 3 functionals agree on the sign. They span 0.66 eV, or 19% of r²SCAN+rVV10's value.", "energy_from_the_free_adsorbate_on_the_first_mesh_which_is_too_coarse_eV": {"r²SCAN+rVV10": -3.67, "rev-vdW-DF2": -3.21, "RPBE-D3": -3.0, "HSE06-D3": -3.2}, "in_r²SCAN+rVV10": {"geometry": {"about": "A bond here is a distance within 0.4 Å of the sum of two covalent radii, or 0.3 Å with H.", "binding": "Its Si is bonded to 2 O of the surface; 1 of its Cl is bonded to 1 Ti of the surface.", "bonds_to_the_surface": {"adsorbate Si (which had bonds to 2 Cl) to surface O (which had bonds to 2 Ti)": {"ang": [1.64, 1.64], "bond_index_ICOBI": [0.79, 0.79]}, "adsorbate Cl (which had bonds to 1 Si) to surface Ti (which had bonds to 5 O)": {"ang": [2.9], "bond_index_ICOBI": [0.14]}}, "height_of_its_lowest_Si_over_the_outermost_O_ang": 0.86, "its_most_changed_bonds_free_and_adsorbed_ang": {"Si–Cl": [[2.079, 2.035], [2.08, 2.073]]}, "angles_free_and_adsorbed_deg": {"at its bonded Si": [[101.5], [106.4]]}, "largest_move_in_the_slab_but_for_H_ang": {"O": 0.49}, "shortest_distance_to_its_periodic_images_ang": 7.11}, "parts_of_the_energy_on_the_first_mesh_eV": {"straining_the_slab": 4.4, "straining_the_adsorbate": 0.04, "joining_the_two_in_those_shapes": -8.11}, "rVV10's_term_within_the_whole_eV": -0.34, "bader_charges_e": {"net_on_the_adsorbate's_atoms": 1.65, "at_its_closest_bonds_before_and_after": {"adsorbate Si (which had bonds to 2 Cl)": [1.51, 3.19], "surface O (which had bonds to 2 Ti)": [-1.04, -1.5], "adsorbate Cl (which had bonds to 1 Si)": [-0.76, -0.77], "surface Ti (which had bonds to 5 O)": [2.29, 2.27]}}, "dipole_of_the_free_adsorbate_debye": 0.78, "shift_of_the_vacuum_level_on_adsorption_eV": -0.43, "vibrations": {"about": "Harmonic and unscaled. The slab is fixed but for atoms bonded to the adsorbate (unless 6.5 or more times as heavy as their partner), so some modes are partly the slab's. The zero-point change is with all of it fixed. The adsorbed list has only modes with over 12% of their kinetic energy on the adsorbate, so it may lack the Si–O stretching against the surface, in which mostly the slab's lighter atom moves. Modes against the surface are rough, and those under 100 cm⁻¹ aren't listed.", "free_per_cm": [509, 504, 197], "adsorbed_per_cm": [904, 859, 586, 511, 483, 396, 243, 243, 177, 126, 114], "change_of_zero_point_energy_on_adsorption_eV": 0.1}, "structure": {"about": "In Å, from the slab's nearest atom, with z along the outward normal.", "cell_ang": [[11.325, 0.0, 0.0], [0.0, 10.247, 0.0], [0.0, 0.0, 34.0]], "adsorbate": ["Si 1.42 0.20 0.79", "Cl 1.42 -1.07 2.38", "Cl 1.42 2.12 1.57"], "nearest_atoms_of_the_slab": ["O 0.00 0.00 0.00", "O 2.84 0.00 0.00", "O 1.42 1.62 -1.56", "O 1.42 -2.11 -0.81", "Ti 1.42 3.58 -0.94", "Ti -0.49 -1.65 -1.03", "Ti 3.32 -1.65 -1.03", "O -0.47 3.08 -0.86", "O 3.31 3.08 -0.86", "Ti 3.30 1.33 -1.74", "Ti -0.47 1.33 -1.74", "O 1.42 5.20 -0.12", "O -0.53 -0.59 -2.44", "O 3.37 -0.59 -2.44"]}}, "orbital_levels_from_the_vacuum_eV": {"about": "A thin slab's edges differ from a thick crystal's, and may be those of either face. An empty level within 1.2 eV of the vacuum is left out.", "r²SCAN+rVV10": {"clean_slab_over_the_whole_zone": {"highest_filled": -7.73, "lowest_empty": -4.96}, "free_adsorbate": {"highest_filled": -6.88, "lowest_empty": -3.58}, "clean_slab_on_the_mesh": {"highest_filled": -7.85, "lowest_empty": -4.96}, "with_the_adsorbate_on_the_mesh": {"highest_filled": -4.7, "lowest_empty": -4.43, "shares_of_those_on_the_adsorbate": [0.0, 0.0]}}, "HSE06": {"clean_slab_over_the_whole_zone": {"highest_filled": -8.46, "lowest_empty": -4.55}, "free_adsorbate": {"highest_filled": -7.41, "lowest_empty": -3.29}, "clean_slab_on_the_mesh": {"highest_filled": -8.58, "lowest_empty": -4.55}, "with_the_adsorbate_on_the_mesh": {"highest_filled": -4.45, "lowest_empty": -4.04, "shares_of_those_on_the_adsorbate": [0.0, 0.0]}}}, "notes_on_the_results": {"doubts": ["In HSE06, the DFT code gave the warning gap_may_close for the slab with the adsorbate.", "With the adsorbate the slab has little or no gap in r²SCAN+rVV10, so the energy may depend more than usual on the cell, the mesh and the functional."]}, "runs_below": "They are those on the slab with its adsorbate, and any that ran out of memory. The references' had like inputs, and are left out with their warnings. The first steps were stopped after six on purpose, which the DFT code can call a failure.", "run_times": ["search for poses with the learned potential PET-MAD-S 1.6.0 and D3 (147 atoms): 1,221 s on 16 vCPUs (AMD EPYC).", "r²SCAN+rVV10 first steps from several poses in the DFT code (147 atoms): 309 s on 8 vCPUs (Intel Xeon).", "r²SCAN+rVV10 forces at displaced structures, for vibrations, in the DFT code (147 atoms): 1,800 s on 8 vCPUs (AMD EPYC).", "run in the DFT code that needed more memory: 299 s on 8 vCPUs (Intel Xeon).", "r²SCAN+rVV10 single point, 2 runs (147 atoms): 400 to 865 s each on 16 vCPUs (Intel Xeon).", "rev-vdW-DF2 and RPBE single points (147 atoms): 105 s on 8 vCPUs (Intel Xeon).", "HSE06 single point (147 atoms): 639 s on 8 vCPUs (AMD EPYC).", "rev-vdW-DF2 single point (147 atoms): 71 s on 16 vCPUs (AMD EPYC).", "RPBE single point (147 atoms): 108 s on 16 vCPUs (AMD EPYC)."]}